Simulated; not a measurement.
{"formula": "ReCl3", "space_group": "R-3m", "property": "formation and cohesive energy", "units": {"formation energy": "eV per atom", "cohesive energy": "eV per atom"}, "notes": ["The measured volume is a single paper's, mostly at room temperature, and other papers' can differ from it by 1 or 2%.", "These energies are for 0 K, without zero-point motion, and without spin–orbit coupling unless their method names it.", "The starting structure is a measured one from the Crystallography Open Database, with 24 atoms in the primitive cell.", "A method without structure_from relaxed the crystal itself. Its time sums all of its runs on this crystal, with any search of magnetic orders. A method with structure_from starts from that ground state, whose runs its time leaves out, and so does one with relaxed_again_from, which then relaxes the crystal by its own method. Runs on elements and free atoms, which many crystals share, are mostly left out too. Machines differ, so like runs' times can differ severalfold. K-points are counted before symmetry."], "caution": "Some of these results are doubtful; see the notes after them.", "calculated": {"learned potentials": [{"method": "MACE-MPA-0 (a learned potential that was trained on PBE), at its own relaxed structure and not DFT's", "program": "UPET 0.3.1; MACE 0.3.16; ASE 3.30", "values": {"formation energy": -0.677}, "vCPU_hours": 0.57, "longest_run": "The learned potentials MACE-MPA-0, PET-MAD, PET-OMat and PET-OMATPES, relaxation in each (40 atoms): 2.4 min on 4 vCPUs (AMD EPYC)", "time_is_shared_with": ["PET-MAD", "PET-OMATPES", "PET-OMat"]}, {"method": "PET-MAD (a learned potential that was trained on r²SCAN), at its own relaxed structure and not DFT's", "program": "UPET 0.3.1; MACE 0.3.16; ASE 3.30", "values": {"formation energy": -0.861}, "vCPU_hours": 0.57, "longest_run": "The learned potentials MACE-MPA-0, PET-MAD, PET-OMat and PET-OMATPES, relaxation in each (40 atoms): 2.4 min on 4 vCPUs (AMD EPYC)", "time_is_shared_with": ["PET-OMATPES", "PET-OMat", "MACE-MPA-0"]}, {"method": "PET-OMat (a learned potential that was trained on PBE), at its own relaxed structure and not DFT's", "program": "UPET 0.3.1; MACE 0.3.16; ASE 3.30", "values": {"formation energy": -0.672}, "vCPU_hours": 0.57, "longest_run": "The learned potentials MACE-MPA-0, PET-MAD, PET-OMat and PET-OMATPES, relaxation in each (40 atoms): 2.4 min on 4 vCPUs (AMD EPYC)", "time_is_shared_with": ["PET-MAD", "PET-OMATPES", "MACE-MPA-0"]}, {"method": "PET-OMATPES (a learned potential that was trained on r²SCAN), at its own relaxed structure and not DFT's", "program": "UPET 0.3.1; MACE 0.3.16; ASE 3.30", "values": {"formation energy": -0.857}, "vCPU_hours": 0.57, "longest_run": "The learned potentials MACE-MPA-0, PET-MAD, PET-OMat and PET-OMATPES, relaxation in each (40 atoms): 2.4 min on 4 vCPUs (AMD EPYC)", "time_is_shared_with": ["PET-MAD", "PET-OMat", "MACE-MPA-0"]}], "the local density approximation": [{"method": "LDA", "program": "our DFT code", "notes": ["Its PAW files were made for PBE, and in tests two programs' LDA formation energies typically differed by 0.01 eV per atom, and by 0.02 in oxides."], "values": {"formation energy": -0.912}, "volume_above_measured_percent": -6.3, "vCPU_hours": 0.37, "longest_run": "Our DFT code, LDA single point (24 atoms, 3×3×3 k-mesh, spin-polarised, light settings): 32 s on 4 vCPUs (AMD EPYC)"}], "GGAs": [{"method": "BLYP", "program": "our DFT code", "caution": "Some of these results are doubtful; see the notes after them.", "values": {"formation energy": -0.775}, "volume_above_measured_percent": 109.7, "vCPU_hours": 0.98, "longest_run": "Our DFT code, BLYP relaxation (24 atoms, 3×3×3 k-mesh, 29 steps): 54 s on 16 vCPUs (AMD EPYC)"}, {"method": "PBE", "program": "VASP 6.6.1", "caution": "Some of these results are doubtful; see the notes after them.", "values": {"formation energy": -0.727}, "volume_above_measured_percent": 21.7}, {"method": "PBE", "program": "our DFT code", "caution": "Some of these results are doubtful; see the notes after them.", "values": {"formation energy": -0.735}, "volume_above_measured_percent": 22.5, "vCPU_hours": 0.26, "longest_run": "Our DFT code, PBE relaxation (24 atoms, 3×3×3 k-mesh, 10 steps): 28 s on 4 vCPUs (AMD EPYC)"}, {"method": "PBEsol", "program": "our DFT code", "caution": "Some of these results are doubtful; see the notes after them.", "values": {"formation energy": -0.77}, "volume_above_measured_percent": 9.9, "vCPU_hours": 0.32, "longest_run": "Our DFT code, PBEsol relaxation (24 atoms, 3×3×3 k-mesh, 9 steps): 25 s on 4 vCPUs (AMD EPYC)"}, {"method": "revPBE", "program": "our DFT code", "caution": "Some of these results are doubtful; see the notes after them.", "values": {"formation energy": -0.652}, "volume_above_measured_percent": 51.6, "vCPU_hours": 0.41, "longest_run": "Our DFT code, revPBE relaxation (24 atoms, 3×3×3 k-mesh, 13 steps): 44 s on 4 vCPUs (AMD EPYC)"}, {"method": "RPBE", "program": "our DFT code", "caution": "Some of these results are doubtful; see the notes after them.", "values": {"formation energy": -0.659}, "volume_above_measured_percent": 36.4, "vCPU_hours": 0.3, "longest_run": "Our DFT code, RPBE relaxation (24 atoms, 3×3×3 k-mesh, 9 steps): 31 s on 4 vCPUs (AMD EPYC)"}], "GGAs with dispersion forces": [{"method": "BEEF-vdW", "program": "VASP 6.6.1", "values": {"formation energy": -0.771}, "volume_above_measured_percent": 6.8}, {"method": "optB86b-vdW", "program": "VASP 6.6.1", "values": {"formation energy": -0.859}, "volume_above_measured_percent": -2.5}, {"method": "optB88-vdW", "program": "VASP 6.6.1", "values": {"formation energy": -0.898}, "volume_above_measured_percent": -1.9}, {"method": "PBE+D3", "program": "our DFT code", "values": {"formation energy": -0.766}, "volume_above_measured_percent": -1.1, "vCPU_hours": 0.37, "longest_run": "Our DFT code, PBE+D3 single point (24 atoms, 3×3×3 k-mesh, spin-polarised, light settings): 33 s on 4 vCPUs (AMD EPYC)"}, {"method": "rev-vdW-DF2", "program": "VASP 6.6.1", "values": {"formation energy": -0.825}, "volume_above_measured_percent": -1.7}, {"method": "revPBE+D3", "program": "our DFT code", "values": {"formation energy": -0.72}, "volume_above_measured_percent": -4.3, "vCPU_hours": 0.39, "longest_run": "Our DFT code, revPBE+D3 single point (24 atoms, 3×3×3 k-mesh, spin-polarised, light settings): 32 s on 4 vCPUs (AMD EPYC)"}, {"method": "rVV10", "program": "VASP 6.6.1", "values": {"formation energy": -0.85}, "volume_above_measured_percent": -2.4}, {"method": "vdW-DF-cx", "program": "VASP 6.6.1", "values": {"formation energy": -0.817}, "volume_above_measured_percent": -0.5}, {"method": "vdW-DF2", "program": "VASP 6.6.1", "values": {"formation energy": -0.924}, "volume_above_measured_percent": 5.2}, {"method": "vdW-DF3-opt2", "program": "VASP 6.6.1", "values": {"formation energy": -0.853}, "volume_above_measured_percent": -3.2}, {"method": "BEEF-vdW, with its ensemble's spread", "program": "VASP 6.6.1", "relaxed_again_from": "r²SCAN+rVV10", "uncertainty_of_the_calculation": {"formation energy": 0.18}, "values": {"formation energy": -0.771}}], "meta-GGAs": [{"method": "MS2", "program": "VASP 6.6.1", "caution": "Some of these results are doubtful; see the notes after them.", "values": {"formation energy": -0.694}, "volume_above_measured_percent": 9.7}, {"method": "revTPSS", "program": "VASP 6.6.1", "notes": ["In our tests this functional took one or more elements, which it isn't run on, to energies that seem too low by over 0.1 eV per atom. A compound could do the same."], "caution": "Some of these results are doubtful; see the notes after them.", "values": {"formation energy": -0.654}, "volume_above_measured_percent": 34.4}, {"method": "r²SCAN", "program": "our DFT code", "values": {"formation energy": -0.883, "cohesive energy": 3.74}, "volume_above_measured_percent": 5.9, "vCPU_hours": 0.49, "longest_run": "Our DFT code, r²SCAN single point with band energies (24 atoms, 3×3×3 k-mesh, bands at 40 k-points): 22 s on 16 vCPUs (Intel Xeon)"}, {"method": "r²SCAN", "program": "VASP 6.6.1", "values": {"formation energy": -0.876, "cohesive energy": 3.68}, "volume_above_measured_percent": 5.7, "notes_on_the_results": {"notes": ["With this program's PAW files, the cohesive energies of rhenium and some actinides lie 0.1 eV per atom or more from another program's."]}}, {"method": "r²SCAN", "program": "ABINIT 10.8.3", "values": {"formation energy": -0.873}, "volume_above_measured_percent": 8.1}, {"method": "r²SCAN+D3", "program": "our DFT code", "values": {"formation energy": -0.904}, "volume_above_measured_percent": -1.5, "vCPU_hours": 0.32, "longest_run": "Our DFT code, r²SCAN+D3 single point (24 atoms, 16 k-points, spin-polarised, light settings): 35 s on 4 vCPUs (AMD EPYC)"}, {"method": "r²SCAN+D4", "program": "our DFT code", "values": {"formation energy": -0.911}, "volume_above_measured_percent": -0.2, "vCPU_hours": 0.42, "longest_run": "Our DFT code, r²SCAN+D4 single point (24 atoms, 3×3×3 k-mesh, spin-polarised): 21 s on 4 vCPUs (AMD EPYC)"}, {"method": "r²SCAN+rVV10", "program": "our DFT code", "values": {"formation energy": -0.916, "cohesive energy": 3.9}, "volume_above_measured_percent": -2.5, "vCPU_hours": 0.35, "H100_GPU_hours": 0.00083, "longest_run": "Our DFT code, r²SCAN+rVV10 single point (24 atoms, 16 k-points, spin-polarised, light settings): 53 s on 4 vCPUs (Intel Xeon 6975P-C)"}, {"method": "r²SCAN+rVV10, corrected for spin–orbit coupling", "program": "our DFT code", "structure_from": "r²SCAN+rVV10", "spin_orbit_shift_from": {"formation energy": "r²SCAN+rVV10+SOC in our DFT code", "cohesive energy": "r²SCAN+rVV10+SOC in our DFT code"}, "values": {"formation energy": -0.9}, "vCPU_hours": 0.062, "longest_run": "Our DFT code, r²SCAN+rVV10+SOC single point with band energies (24 atoms, 16 k-points, bands at 9 k-points): 14 s on 16 vCPUs (AMD EPYC)"}, {"method": "r²SCAN, corrected for spin–orbit coupling", "program": "our DFT code", "structure_from": "r²SCAN", "spin_orbit_shift_from": {"formation energy": "r²SCAN+SOC in our DFT code", "cohesive energy": "r²SCAN+SOC in our DFT code"}, "values": {"formation energy": -0.867}, "vCPU_hours": 0.076, "longest_run": "Our DFT code, r²SCAN+SOC single point with band energies (24 atoms, 16 k-points, bands at 11 k-points): 17 s on 16 vCPUs (AMD EPYC)"}], "hybrid functionals": [{"method": "B3LYP", "program": "our DFT code", "caution": "Some of these results are doubtful; see the notes after them.", "values": {"formation energy": -0.816}, "volume_above_measured_percent": 82.1, "vCPU_hours": 2.5, "longest_run": "Our DFT code, B3LYP relaxation (24 atoms, 2×2×2 k-mesh, 18 steps): 3.0 min on 16 vCPUs (AMD EPYC)"}, {"method": "HSE06", "program": "our DFT code", "caution": "Some of these results are doubtful; see the notes after them.", "values": {"formation energy": -0.758}, "volume_above_measured_percent": 19.9, "vCPU_hours": 1.8, "longest_run": "Our DFT code, HSE06 relaxation (24 atoms, 2×2×2 k-mesh, 12 steps): 86 s on 16 vCPUs (AMD EPYC)"}, {"method": "HSE06+D3", "program": "our DFT code", "values": {"formation energy": -0.745}, "volume_above_measured_percent": -5.6, "vCPU_hours": 1.2, "H100_GPU_hours": 0.00083, "longest_run": "Our DFT code, HSE06+D3 relaxation (24 atoms, 16 k-points, 8 steps): 1.7 min on 16 vCPUs (AMD EPYC)"}, {"method": "HSEsol", "program": "our DFT code", "caution": "Some of these results are doubtful; see the notes after them.", "values": {"formation energy": -0.793}, "volume_above_measured_percent": 8.9, "vCPU_hours": 3.1, "longest_run": "Our DFT code, HSEsol relaxation (24 atoms, 2×2×2 k-mesh, 11 steps): 7.4 min on 16 vCPUs (AMD EPYC)"}, {"method": "PBE0", "program": "our DFT code", "caution": "Some of these results are doubtful; see the notes after them.", "values": {"formation energy": -0.765}, "volume_above_measured_percent": 20.8, "vCPU_hours": 1.7, "longest_run": "Our DFT code, PBE0 relaxation (24 atoms, 2×2×2 k-mesh, 10 steps): 1.9 min on 16 vCPUs (Intel Xeon)"}, {"method": "r²SCAN0", "program": "our DFT code", "values": {"formation energy": -0.867}, "volume_above_measured_percent": 5.5, "vCPU_hours": 1.6, "longest_run": "Our DFT code, r²SCAN0 relaxation (24 atoms, 2×2×2 k-mesh, 6 steps): 1.8 min on 16 vCPUs (Intel Xeon)"}, {"method": "r²SCANh", "program": "our DFT code", "values": {"formation energy": -0.876}, "volume_above_measured_percent": 5.6, "vCPU_hours": 1.1, "longest_run": "Our DFT code, r²SCANh relaxation (24 atoms, 2×2×2 k-mesh, 6 steps): 48 s on 16 vCPUs (AMD EPYC)"}, {"method": "HSE06, corrected for spin–orbit coupling", "program": "our DFT code", "structure_from": "HSE06", "spin_orbit_shift_from": {"formation energy": "r²SCAN+SOC in our DFT code"}, "caution": "Some of these results are doubtful; see the notes after them.", "values": {"formation energy": -0.741}, "vCPU_hours": 1.5, "longest_run": "Our DFT code, HSE06+SOC single point with band energies (24 atoms, 9 k-points, bands at 3 k-points): 2.7 min on 32 vCPUs (AMD EPYC)"}], "the RPA": [{"method": "RPA", "program": "VASP 6.6.1", "structure_from": "r²SCAN+rVV10", "uncertainty_of_the_calculation": {"formation energy": 0.03, "cohesive energy": 0.06}, "notes": ["The RPA's orbitals, r²SCAN's and not PBEsol's, were chosen here partly because they matched measured energies and volumes slightly better, in tests that may have included this crystal."], "values": {"formation energy": -0.73, "cohesive energy": 3.57}}], "quantum Monte Carlo and coupled clusters": [{"method": "diffusion Monte Carlo", "program": "QMCPACK 4.4.0; Quantum ESPRESSO 7.5", "structure_from": "r²SCAN+rVV10", "uncertainty_of_the_calculation": {"cohesive energy": 0.08}, "values": {"cohesive energy": 3.42}, "notes_on_the_results": {"notes": ["In our tests, compounds of Nb, Mo, Rh, Pd, W and Pt were bound too weakly, by up to 1.5 eV for each such atom, and some compounds of Re may be too, so the cohesive energy of ReCl₃ may be up to 0.38 eV per atom too low, beyond its error."]}}]}, "without_a_value": [{"methods": ["HSE06 in VASP"], "why": "Our set-up doesn't run it."}, {"methods": ["AM05 in VASP"], "why": "Our set-up doesn't run it."}, {"methods": ["LAK in VASP"], "why": "Our set-up doesn't run it."}, {"methods": ["PBEsol in VASP"], "why": "Our set-up doesn't run it."}, {"methods": ["SCAN in VASP"], "why": "Our set-up doesn't run it."}, {"methods": ["r²SCAN-L in VASP"], "why": "Our set-up doesn't run it."}, {"methods": ["OFR2 in VASP"], "why": "Our set-up doesn't run it."}, {"methods": ["AFQMC on cohesion"], "why": "Our set-up doesn't run it: AFQMC isn't set up for Re, for want of an atomic dataset with which its Hartree–Fock and RPA parts are known to be sound."}], "notes_on_the_results": {"notes_on_several_methods": [{"methods": ["BLYP", "PBE", "PBEsol", "revPBE", "RPBE", "MS2", "revTPSS", "r²SCAN in ABINIT 10.8.3", "B3LYP", "HSE06", "HSEsol", "PBE0", "HSE06, corrected for spin–orbit coupling"], "note": "Its relaxation moved far from the starting structure, so its bonding may differ from the real crystal's."}, {"methods": ["BLYP", "PBE", "revPBE", "RPBE", "revTPSS", "B3LYP", "PBE0"], "note": "Its layers, chains or molecules are all but unbound in this functional, so its volume probably depends on where the relaxation stopped."}]}}